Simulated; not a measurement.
{"material": "amorphous Si₀.₆B₀.₄O₀.₇₂N₀.₇₂ on GaN", "family": "amorphous insulators on GaN and silicon carbide", "design": {"channel": "GaN", "host": "Si", "guest": "B", "share": 0.4, "nitrogen": 0.5}, "what": "one periodic stack of amorphous Si₀.₆B₀.₄O₀.₇₂N₀.₇₂ and GaN(0001), with two interfaces", "formula": "Ga120B23H18N165O44Si34", "method": "Quenched from the melt with the learned potential PET-MAD, and partly relaxed in r²SCAN with the channel's inner planes held. The barriers use this stack's line-up, HSE06 edges for the channel, and dielectric-dependent PBE0 edges for the vibrating glass. The channel is two mirrored halves, whose backs are capped with hydrogen and face each other across a gap.", "check_against_measurements": {"summary": "Barriers for holes were compared with 18 photoemission values from three groups, mostly of simple oxides on GaN. A change of insulator within one group's values was 0.63 eV off, against 1.03 eV for predicting no change, but among the metal oxides alone it was hardly better than predicting no change. Barriers for electrons failed the same check (1.6 eV off, no better than no change), and oxynitrides, the interface's own dipole and the other properties are unchecked.", "properties": {"barrier for holes": {"bar": "missed, with an error in a change of 0.63 eV, where 0.5 was allowed and predicting no change gives 1.03", "least_change_taken_as_resolved": "0.65 eV"}}, "failed": {"barrier for electrons": "an error in a change of 1.63 eV, against a bar of 0.50 and 1.60 for predicting no change"}}, "known_limit": "Against 12 measured cases on GaN and SiC, ten of this method's conduction edges were within about 0.8 eV, as often high as low. MgO's was about 3 eV too low, and that of an oxide of Al and Ti 1.5 eV too high. So a change in the barrier for electrons between insulators was no better than predicting none.", "caveats": ["By our own rule, a cell is partly crystallised if its cations' strongest Bragg peak is over half a perfect crystal's. Glassy ones have 0.15 to 0.4 of it, and some lie between.", "The hybrid's gaps of these glasses can miss those of real films by about 2 eV either way. Silica's is 9.9 eV against a measured 8.9 (Afanas'ev and Stesmans, 2000), and MgO's barriers on GaN are 2.3 eV for holes and 0.1 for electrons, against a measured 1.2 and 2.8 (Supardan and colleagues, 2019)."], "against_photoemission": "This very pair wasn't compared. In the check's SiO₂ on GaN, the barrier for holes is within 0.1 eV of the median of 2 series of measurements (whose values span 1.2 eV). In the check's Si₃N₄ on GaN, the barrier for holes is 0.53 eV above one group's measured value. Nitrogen moves the valence edge, and this design may miss by another amount.", "quench_ps": 13.8, "partly_crystallised": false, "strongest_bragg_peak_of_the_cations": 0.142, "barriers_ev": {"electrons": null, "holes": null}, "r2scan_gap_at_one_k_point_ev": 0.016, "largest_force_left_ev_angstrom": 0.245, "structure_from_learned_potential": {"lattice_angstrom": [[9.567, 5.524, 0.0], [-9.567, 5.524, 0.0], [0.0, 0.0, 48.282]], "sites_fractional": [["Ga", 0.9928, 0.4994, 0.583], ["Ga", 0.1596, 0.8326, 0.5743], ["Ga", 0.9935, 0.0055, 0.5781], ["Ga", 0.1613, 0.3328, 0.5799], ["Ga", 0.3266, 0.6642, 0.5799], ["Ga", 0.331, 0.1645, 0.581], ["Ga", 0.4845, 0.4979, 0.5819], ["Ga", 0.6619, 0.8301, 0.5828], ["Ga", 0.4946, 0.995, 0.5762], ["Ga", 0.658, 0.3401, 0.5809], ["Ga", 0.8299, 0.6636, 0.5846], ["Ga", 0.8194, 0.164, 0.5789], ["N", 0.1583, 0.6649, 0.5679], ["N", 0.3258, 0.9979, 0.5661], ["N", 0.165, 0.1678, 0.5682], ["N", 0.3225, 0.4973, 0.566], ["N", 0.4972, 0.8263, 0.5671], ["N", 0.4926, 0.3346, 0.5674], ["N", 0.6619, 0.663, 0.5707], ["N", 0.8228, 0.9989, 0.5671], ["N", 0.661, 0.1739, 0.5672], ["N", 0.8281, 0.4999, 0.5685], ["N", 0.992, 0.8354, 0.569], ["N", 0.9918, 0.3305, 0.5696], ["Ga", 0.1659, 0.6648, 0.5265], ["Ga", 0.3331, 0.0012, 0.5256], ["Ga", 0.1678, 0.1678, 0.5269], ["Ga", 0.3329, 0.4995, 0.5264], ["Ga", 0.5003, 0.8311, 0.5267], ["Ga", 0.4996, 0.3341, 0.5271], ["Ga", 0.666, 0.6657, 0.5285], ["Ga", 0.8307, 0.9992, 0.5265], ["Ga", 0.6668, 0.1691, 0.5264], ["Ga", 0.8326, 0.5001, 0.5277], ["Ga", 0.9969, 0.8326, 0.5266], ["Ga", 0.9994, 0.3336, 0.5274], ["N", 0.0, 0.5, 0.5141], ["N", 0.1667, 0.8333, 0.5141], ["N", 0.0, 0.0, 0.5141], ["N", 0.1667, 0.3333, 0.5141], ["N", 0.3333, 0.6667, 0.5141], ["N", 0.3333, 0.1667, 0.5141], ["N", 0.5, 0.5, 0.5141], ["N", 0.6667, 0.8333, 0.5141], ["N", 0.5, 0.0, 0.5141], ["N", 0.6667, 0.3333, 0.5141], ["N", 0.8333, 0.6667, 0.5141], ["N", 0.8333, 0.1667, 0.5141], ["Ga", 0.0, 0.5, 0.4735], ["Ga", 0.1667, 0.8333, 0.4735], ["Ga", 0.0, 0.0, 0.4735], ["Ga", 0.1667, 0.3333, 0.4735], ["Ga", 0.3333, 0.6667, 0.4735], ["Ga", 0.3333, 0.1667, 0.4735], ["Ga", 0.5, 0.5, 0.4735], ["Ga", 0.6667, 0.8333, 0.4735], ["Ga", 0.5, 0.0, 0.4735], ["Ga", 0.6667, 0.3333, 0.4735], ["Ga", 0.8333, 0.6667, 0.4735], ["Ga", 0.8333, 0.1667, 0.4735], ["N", 0.1667, 0.6667, 0.4603], ["N", 0.3333, 1.0, 0.4603], ["N", 0.1667, 0.1667, 0.4603], ["N", 0.3333, 0.5, 0.4603], ["N", 0.5, 0.8333, 0.4603], ["N", 0.5, 0.3333, 0.4603], ["N", 0.6667, 0.6667, 0.4603], ["N", 0.8333, 1.0, 0.4603], ["N", 0.6667, 0.1667, 0.4603], ["N", 0.8333, 0.5, 0.4603], ["N", 0.0, 0.8333, 0.4603], ["N", 1.0, 0.3333, 0.4603], ["Ga", 0.1667, 0.6667, 0.4197], ["Ga", 0.3333, 1.0, 0.4197], ["Ga", 0.1667, 0.1667, 0.4197], ["Ga", 0.3333, 0.5, 0.4197], ["Ga", 0.5, 0.8333, 0.4197], ["Ga", 0.5, 0.3333, 0.4197], ["Ga", 0.6667, 0.6667, 0.4197], ["Ga", 0.8333, 1.0, 0.4197], ["Ga", 0.6667, 0.1667, 0.4197], ["Ga", 0.8333, 0.5, 0.4197], ["Ga", 0.0, 0.8333, 0.4197], ["Ga", 1.0, 0.3333, 0.4197], ["N", 0.0, 0.5, 0.4065], ["N", 0.1667, 0.8333, 0.4065], ["N", 0.0, 0.0, 0.4065], ["N", 0.1667, 0.3333, 0.4065], ["N", 0.3333, 0.6667, 0.4065], ["N", 0.3333, 0.1667, 0.4065], ["N", 0.5, 0.5, 0.4065], ["N", 0.6667, 0.8333, 0.4065], ["N", 0.5, 0.0, 0.4065], ["N", 0.6667, 0.3333, 0.4065], ["N", 0.8333, 0.6667, 0.4065], ["N", 0.8333, 0.1667, 0.4065], ["Ga", 0.0, 0.5, 0.366], ["Ga", 0.1667, 0.8333, 0.366], ["Ga", 0.0, 0.0, 0.366], ["Ga", 0.1667, 0.3333, 0.366], ["Ga", 0.3333, 0.6667, 0.366], ["Ga", 0.3333, 0.1667, 0.366], ["Ga", 0.5, 0.5, 0.366], ["Ga", 0.6667, 0.8333, 0.366], ["Ga", 0.5, 0.0, 0.366], ["Ga", 0.6667, 0.3333, 0.366], ["Ga", 0.8333, 0.6667, 0.366], ["Ga", 0.8333, 0.1667, 0.366], ["N", 0.1667, 0.6667, 0.3527], ["N", 0.3333, 1.0, 0.3527], ["N", 0.1667, 0.1667, 0.3527], ["N", 0.3333, 0.5, 0.3527], ["N", 0.5, 0.8333, 0.3527], ["N", 0.5, 0.3333, 0.3527], ["N", 0.6667, 0.6667, 0.3527], ["N", 0.8333, 1.0, 0.3527], ["N", 0.6667, 0.1667, 0.3527], ["N", 0.8333, 0.5, 0.3527], ["N", 0.0, 0.8333, 0.3527], ["N", 1.0, 0.3333, 0.3527], ["H", 0.3333, 1.0, 0.3316], ["H", 0.1667, 0.1667, 0.3316], ["H", 0.3333, 0.5, 0.3316], ["H", 0.5, 0.8333, 0.3316], ["H", 0.6667, 0.6667, 0.3316], ["H", 0.6667, 0.1667, 0.3316], ["H", 0.8333, 0.5, 0.3316], ["H", 0.0, 0.8333, 0.3316], ["H", 1.0, 0.3333, 0.3316], ["Ga", 0.0099, 0.5121, 0.9971], ["Ga", 0.1741, 0.8319, 0.0043], ["Ga", 0.0, 0.9961, 0.0019], ["Ga", 0.1698, 0.3326, 0.0053], ["Ga", 0.3489, 0.6689, 0.9981], ["Ga", 0.3443, 0.1728, 0.9996], ["Ga", 0.5136, 0.5004, 0.0031], ["Ga", 0.6699, 0.8382, 0.0024], ["Ga", 0.5024, 0.0079, 0.0014], ["Ga", 0.684, 0.3398, 0.9998], ["Ga", 0.8376, 0.669, 0.0031], ["Ga", 0.8288, 0.163, 0.0004], ["N", 0.1805, 0.6672, 0.0126], ["N", 0.3331, 0.0034, 0.0139], ["N", 0.1712, 0.166, 0.0123], ["N", 0.3399, 0.4973, 0.0132], ["N", 0.5023, 0.8399, 0.0136], ["N", 0.5126, 0.3338, 0.0137], ["N", 0.6706, 0.6716, 0.015], ["N", 0.8401, 0.0074, 0.015], ["N", 0.671, 0.1695, 0.0143], ["N", 0.8459, 0.5052, 0.015], ["N", 0.0086, 0.834, 0.0145], ["N", 0.0014, 0.336, 0.0093], ["Ga", 0.1681, 0.6655, 0.0537], ["Ga", 0.3338, 0.0009, 0.0546], ["Ga", 0.1674, 0.1653, 0.0542], ["Ga", 0.3353, 0.5015, 0.0545], ["Ga", 0.4999, 0.8342, 0.0539], ["Ga", 0.5023, 0.333, 0.0542], ["Ga", 0.6675, 0.6677, 0.055], ["Ga", 0.8338, 0.0012, 0.0547], ["Ga", 0.6671, 0.1674, 0.0544], ["Ga", 0.8345, 0.4999, 0.0543], ["Ga", 0.0006, 0.833, 0.0549], ["Ga", 0.9983, 0.334, 0.0537], ["N", 0.0, 0.5, 0.067], ["N", 0.1667, 0.8333, 0.067], ["N", 0.0, 0.0, 0.067], ["N", 0.1667, 0.3333, 0.067], ["N", 0.3333, 0.6667, 0.067], ["N", 0.3333, 0.1667, 0.067], ["N", 0.5, 0.5, 0.067], ["N", 0.6667, 0.8333, 0.067], ["N", 0.5, 0.0, 0.067], ["N", 0.6667, 0.3333, 0.067], ["N", 0.8333, 0.6667, 0.067], ["N", 0.8333, 0.1667, 0.067], ["Ga", 0.0, 0.5, 0.1076], ["Ga", 0.1667, 0.8333, 0.1076], ["Ga", 0.0, 0.0, 0.1076], ["Ga", 0.1667, 0.3333, 0.1076], ["Ga", 0.3333, 0.6667, 0.1076], ["Ga", 0.3333, 0.1667, 0.1076], ["Ga", 0.5, 0.5, 0.1076], ["Ga", 0.6667, 0.8333, 0.1076], ["Ga", 0.5, 0.0, 0.1076], ["Ga", 0.6667, 0.3333, 0.1076], ["Ga", 0.8333, 0.6667, 0.1076], ["Ga", 0.8333, 0.1667, 0.1076], ["N", 0.1667, 0.6667, 0.1208], ["N", 0.3333, 1.0, 0.1208], ["N", 0.1667, 0.1667, 0.1208], ["N", 0.3333, 0.5, 0.1208], ["N", 0.5, 0.8333, 0.1208], ["N", 0.5, 0.3333, 0.1208], ["N", 0.6667, 0.6667, 0.1208], ["N", 0.8333, 1.0, 0.1208], ["N", 0.6667, 0.1667, 0.1208], ["N", 0.8333, 0.5, 0.1208], ["N", 0.0, 0.8333, 0.1208], ["N", 1.0, 0.3333, 0.1208], ["Ga", 0.1667, 0.6667, 0.1614], ["Ga", 0.3333, 1.0, 0.1614], ["Ga", 0.1667, 0.1667, 0.1614], ["Ga", 0.3333, 0.5, 0.1614], ["Ga", 0.5, 0.8333, 0.1614], ["Ga", 0.5, 0.3333, 0.1614], ["Ga", 0.6667, 0.6667, 0.1614], ["Ga", 0.8333, 1.0, 0.1614], ["Ga", 0.6667, 0.1667, 0.1614], ["Ga", 0.8333, 0.5, 0.1614], ["Ga", 0.0, 0.8333, 0.1614], ["Ga", 1.0, 0.3333, 0.1614], ["N", 0.0, 0.5, 0.1746], ["N", 0.1667, 0.8333, 0.1746], ["N", 0.0, 0.0, 0.1746], ["N", 0.1667, 0.3333, 0.1746], ["N", 0.3333, 0.6667, 0.1746], ["N", 0.3333, 0.1667, 0.1746], ["N", 0.5, 0.5, 0.1746], ["N", 0.6667, 0.8333, 0.1746], ["N", 0.5, 0.0, 0.1746], ["N", 0.6667, 0.3333, 0.1746], ["N", 0.8333, 0.6667, 0.1746], ["N", 0.8333, 0.1667, 0.1746], ["Ga", 0.0, 0.5, 0.2152], ["Ga", 0.1667, 0.8333, 0.2152], ["Ga", 0.0, 0.0, 0.2152], ["Ga", 0.1667, 0.3333, 0.2152], ["Ga", 0.3333, 0.6667, 0.2152], ["Ga", 0.3333, 0.1667, 0.2152], ["Ga", 0.5, 0.5, 0.2152], ["Ga", 0.6667, 0.8333, 0.2152], ["Ga", 0.5, 0.0, 0.2152], ["Ga", 0.6667, 0.3333, 0.2152], ["Ga", 0.8333, 0.6667, 0.2152], ["Ga", 0.8333, 0.1667, 0.2152], ["N", 0.1667, 0.6667, 0.2284], ["N", 0.3333, 1.0, 0.2284], ["N", 0.1667, 0.1667, 0.2284], ["N", 0.3333, 0.5, 0.2284], ["N", 0.5, 0.8333, 0.2284], ["N", 0.5, 0.3333, 0.2284], ["N", 0.6667, 0.6667, 0.2284], ["N", 0.8333, 1.0, 0.2284], ["N", 0.6667, 0.1667, 0.2284], ["N", 0.8333, 0.5, 0.2284], ["N", 0.0, 0.8333, 0.2284], ["N", 1.0, 0.3333, 0.2284], ["H", 0.3333, 1.0, 0.2496], ["H", 0.1667, 0.1667, 0.2496], ["H", 0.3333, 0.5, 0.2496], ["H", 0.5, 0.8333, 0.2496], ["H", 0.6667, 0.6667, 0.2496], ["H", 0.6667, 0.1667, 0.2496], ["H", 0.8333, 0.5, 0.2496], ["H", 0.0, 0.8333, 0.2496], ["H", 1.0, 0.3333, 0.2496], ["O", 0.1754, 0.9678, 0.87], ["O", 0.9757, 0.1508, 0.823], ["N", 0.7865, 0.454, 0.6608], ["O", 0.3634, 0.2118, 0.9624], ["O", 0.4621, 0.5824, 0.8073], ["O", 0.5475, 0.494, 0.9631], ["N", 0.1527, 0.3913, 0.8896], ["N", 0.7512, 0.366, 0.9625], ["N", 0.5457, 0.325, 0.914], ["N", 0.2711, 0.5027, 0.6668], ["O", 0.1436, 0.1428, 0.6639], ["Si", 0.2121, 0.1763, 0.7547], ["Si", 0.3547, 0.9081, 0.7104], ["N", 0.4328, 0.0934, 0.7902], ["O", 0.2116, 0.072, 0.7316], ["Si", 0.7061, 0.811, 0.7713], ["O", 0.2147, 0.8004, 0.8152], ["B", 0.6937, 0.9644, 0.7988], ["O", 0.0017, 0.9158, 0.8279], ["Si", 0.2954, 0.4942, 0.6334], ["N", 0.2509, 0.6382, 0.9163], ["N", 0.817, 0.9465, 0.7929], ["O", 0.0443, 0.6781, 0.6617], ["Si", 0.0045, 0.0795, 0.9174], ["Si", 0.8566, 0.5398, 0.9509], ["Si", 0.4223, 0.7324, 0.9286], ["Si", 0.4561, 0.3378, 0.9423], ["B", 0.5888, 0.1488, 0.6825], ["Si", 0.0624, 0.1799, 0.6406], ["Si", 0.5402, 0.0967, 0.8166], ["O", 0.7526, 0.1104, 0.6225], ["N", 0.9639, 0.7979, 0.7437], ["B", 0.8387, 0.9223, 0.9541], ["B", 0.6834, 0.4391, 0.861], ["O", 0.3466, 0.0224, 0.9154], ["O", 0.7673, 0.5217, 0.8394], ["Si", 0.9757, 0.6412, 0.897], ["Si", 0.4275, 0.706, 0.8002], ["N", 0.0001, 0.1307, 0.8836], ["N", 0.5793, 0.2261, 0.748], ["Si", 0.3024, 0.1387, 0.7968], ["B", 0.7643, 0.4142, 0.6913], ["O", 0.5829, 0.5491, 0.6972], ["O", 0.9761, 0.4923, 0.6204], ["N", 0.3556, 0.1649, 0.6202], ["O", 0.5637, 0.4432, 0.8066], ["O", 0.3967, 0.7583, 0.8297], ["Si", 0.867, 0.3523, 0.8864], ["O", 0.1072, 0.2281, 0.9324], ["Si", 0.835, 0.1372, 0.8378], ["N", 0.2712, 0.633, 0.7831], ["Si", 0.269, 0.4067, 0.7221], ["O", 0.8225, 0.6468, 0.9664], ["Si", 0.813, 0.0039, 0.6331], ["B", 0.6116, 0.0784, 0.6303], ["Si", 0.2337, 0.0525, 0.899], ["N", 0.4139, 0.4529, 0.6192], ["N", 0.4941, 0.998, 0.6135], ["B", 0.8837, 0.0018, 0.8722], ["O", 0.8766, 0.6672, 0.621], ["N", 0.9861, 0.5547, 0.8134], ["B", 0.7575, 0.2602, 0.9464], ["O", 0.1662, 0.2907, 0.7447], ["Si", 0.2334, 0.3204, 0.9096], ["Si", 0.4953, 0.3272, 0.8307], ["Si", 0.3996, 0.0475, 0.6338], ["N", 0.4014, 0.6559, 0.9619], ["N", 0.3668, 0.4169, 0.9304], ["Si", 0.2862, 0.6188, 0.6888], ["Si", 0.922, 0.5745, 0.6401], ["B", 0.6712, 0.3243, 0.9057], ["N", 0.6931, 0.0798, 0.8144], ["O", 0.0967, 0.7591, 0.9163], ["O", 0.8406, 0.5717, 0.9181], ["O", 0.0961, 0.0016, 0.918], ["N", 0.8364, 0.9863, 0.9273], ["B", 0.7216, 0.5987, 0.7011], ["B", 0.8779, 0.5364, 0.8263], ["Si", 0.133, 0.6556, 0.7955], ["Si", 0.4081, 0.9724, 0.9405], ["N", 0.5037, 0.0646, 0.7049], ["O", 0.892, 0.8838, 0.876], ["B", 0.481, 0.4182, 0.6892], ["Si", 0.1896, 0.8142, 0.6694], ["N", 0.5342, 0.3953, 0.8638], ["Si", 0.1562, 0.6902, 0.9382], ["B", 0.0288, 0.2696, 0.8766], ["O", 0.2729, 0.8302, 0.9559], ["B", 0.1448, 0.991, 0.7096], ["N", 0.9102, 0.083, 0.6621], ["O", 0.7771, 0.9982, 0.8579], ["O", 0.4233, 0.9786, 0.8375], ["N", 0.5593, 0.121, 0.6534], ["Si", 0.0146, 0.8723, 0.8594], ["Si", 0.4493, 0.3318, 0.6316], ["B", 0.5633, 0.5586, 0.7972], ["Si", 0.8806, 0.8451, 0.7213], ["O", 0.1421, 0.3272, 0.6233], ["Si", 0.2525, 0.6772, 0.7493], ["O", 0.5897, 0.2485, 0.8306], ["Si", 0.4715, 0.5704, 0.9453], ["N", 0.3079, 0.2311, 0.8931], ["N", 0.6928, 0.2686, 0.6982], ["B", 0.5971, 0.1928, 0.7219], ["N", 0.5184, 0.3636, 0.6639], ["N", 0.1304, 0.0841, 0.7858], ["N", 0.7337, 0.3792, 0.8792], ["N", 0.0253, 0.5732, 0.959], ["N", 0.0155, 0.5095, 0.8934], ["N", 0.2046, 0.9159, 0.6974], ["O", 0.7579, 0.1416, 0.9586], ["O", 0.4906, 0.0696, 0.9662], ["N", 0.7593, 0.2706, 0.9167], ["Si", 0.6889, 0.9791, 0.9417], ["B", 0.0121, 0.0589, 0.6783], ["Si", 0.9834, 0.0236, 0.8061], ["O", 0.2957, 0.6182, 0.6162], ["O", 0.9611, 0.951, 0.9656], ["N", 0.5188, 0.9138, 0.9285], ["O", 0.8022, 0.739, 0.6962], ["N", 0.3566, 0.8373, 0.7397], ["N", 0.7836, 0.519, 0.7101], ["N", 0.2573, 0.5575, 0.7227], ["N", 0.3145, 0.7794, 0.683], ["N", 0.3739, 0.2481, 0.7686], ["B", 0.1494, 0.5182, 0.8985], ["O", 0.972, 0.7119, 0.868], ["B", 0.6519, 0.4033, 0.6502], ["O", 0.7579, 0.8532, 0.7395], ["N", 0.9149, 0.2763, 0.8616], ["B", 0.4623, 0.3206, 0.8889], ["N", 0.5765, 0.842, 0.7853], ["O", 0.5308, 0.6793, 0.9188], ["B", 0.0203, 0.7258, 0.7509], ["O", 0.9715, 0.064, 0.6151], ["N", 0.0092, 0.9861, 0.7021], ["O", 0.2503, 0.9125, 0.6418], ["O", 0.6204, 0.3824, 0.6204], ["B", 0.341, 0.8452, 0.8278], ["O", 0.3312, 0.2152, 0.8271], ["N", 0.7005, 0.8696, 0.9651], ["O", 0.706, 0.8536, 0.6214], ["N", 0.0895, 0.6616, 0.7608], ["N", 0.3554, 0.3541, 0.7042], ["B", 0.4728, 0.1935, 0.7662], ["O", 0.6649, 0.6503, 0.7791]]}, "structure_after_r2scan": {"lattice_angstrom": [[9.567, 5.524, 0.0], [-9.567, 5.524, 0.0], [0.0, 0.0, 48.282]], "sites_fractional": [["Ga", 0.9925, 0.4962, 0.5822], ["Ga", 0.1601, 0.831, 0.5769], ["Ga", 0.9922, 0.003, 0.5783], ["Ga", 0.1606, 0.3298, 0.5805], ["Ga", 0.3259, 0.6608, 0.5799], ["Ga", 0.3308, 0.1622, 0.582], ["Ga", 0.4832, 0.4935, 0.5826], ["Ga", 0.661, 0.8271, 0.5823], ["Ga", 0.4937, 0.9931, 0.5758], ["Ga", 0.6578, 0.338, 0.5819], ["Ga", 0.829, 0.6592, 0.5848], ["Ga", 0.8193, 0.162, 0.5794], ["N", 0.1586, 0.6639, 0.5678], ["N", 0.3242, 0.9962, 0.5661], ["N", 0.1645, 0.1653, 0.5683], ["N", 0.3224, 0.4937, 0.566], ["N", 0.4962, 0.8234, 0.5668], ["N", 0.4923, 0.3319, 0.5676], ["N", 0.6609, 0.6593, 0.5706], ["N", 0.8221, 0.9969, 0.5668], ["N", 0.6613, 0.1723, 0.5672], ["N", 0.827, 0.4969, 0.568], ["N", 0.9916, 0.8329, 0.5693], ["N", 0.9921, 0.3272, 0.569], ["Ga", 0.1658, 0.6654, 0.5269], ["Ga", 0.3321, 0.0007, 0.526], ["Ga", 0.1679, 0.1677, 0.5273], ["Ga", 0.3328, 0.499, 0.5266], ["Ga", 0.5001, 0.8306, 0.5267], ["Ga", 0.4995, 0.3337, 0.5276], ["Ga", 0.6658, 0.665, 0.5288], ["Ga", 0.8307, 0.9992, 0.5266], ["Ga", 0.6672, 0.1695, 0.5267], ["Ga", 0.832, 0.4995, 0.5278], ["Ga", 0.9974, 0.8323, 0.5272], ["Ga", 0.9995, 0.3331, 0.5276], ["N", 0.0, 0.5, 0.5141], ["N", 0.1667, 0.8333, 0.5141], ["N", 0.0, 0.0, 0.5141], ["N", 0.1667, 0.3333, 0.5141], ["N", 0.3333, 0.6667, 0.5141], ["N", 0.3333, 0.1667, 0.5141], ["N", 0.5, 0.5, 0.5141], ["N", 0.6667, 0.8333, 0.5141], ["N", 0.5, 0.0, 0.5141], ["N", 0.6667, 0.3333, 0.5141], ["N", 0.8333, 0.6667, 0.5141], ["N", 0.8333, 0.1667, 0.5141], ["Ga", 0.0, 0.5, 0.4735], ["Ga", 0.1667, 0.8333, 0.4735], ["Ga", 0.0, 0.0, 0.4735], ["Ga", 0.1667, 0.3333, 0.4735], ["Ga", 0.3333, 0.6667, 0.4735], ["Ga", 0.3333, 0.1667, 0.4735], ["Ga", 0.5, 0.5, 0.4735], ["Ga", 0.6667, 0.8333, 0.4735], ["Ga", 0.5, 0.0, 0.4735], ["Ga", 0.6667, 0.3333, 0.4735], ["Ga", 0.8333, 0.6667, 0.4735], ["Ga", 0.8333, 0.1667, 0.4735], ["N", 0.1667, 0.6667, 0.4603], ["N", 0.3333, 1.0, 0.4603], ["N", 0.1667, 0.1667, 0.4603], ["N", 0.3333, 0.5, 0.4603], ["N", 0.5, 0.8333, 0.4603], ["N", 0.5, 0.3333, 0.4603], ["N", 0.6667, 0.6667, 0.4603], ["N", 0.8333, 1.0, 0.4603], ["N", 0.6667, 0.1667, 0.4603], ["N", 0.8333, 0.5, 0.4603], ["N", 0.0, 0.8333, 0.4603], ["N", 1.0, 0.3333, 0.4603], ["Ga", 0.1667, 0.6667, 0.4197], ["Ga", 0.3333, 1.0, 0.4197], ["Ga", 0.1667, 0.1667, 0.4197], ["Ga", 0.3333, 0.5, 0.4197], ["Ga", 0.5, 0.8333, 0.4197], ["Ga", 0.5, 0.3333, 0.4197], ["Ga", 0.6667, 0.6667, 0.4197], ["Ga", 0.8333, 1.0, 0.4197], ["Ga", 0.6667, 0.1667, 0.4197], ["Ga", 0.8333, 0.5, 0.4197], ["Ga", 0.0, 0.8333, 0.4197], ["Ga", 1.0, 0.3333, 0.4197], ["N", 0.0, 0.5, 0.4065], ["N", 0.1667, 0.8333, 0.4065], ["N", 0.0, 0.0, 0.4065], ["N", 0.1667, 0.3333, 0.4065], ["N", 0.3333, 0.6667, 0.4065], ["N", 0.3333, 0.1667, 0.4065], ["N", 0.5, 0.5, 0.4065], ["N", 0.6667, 0.8333, 0.4065], ["N", 0.5, 0.0, 0.4065], ["N", 0.6667, 0.3333, 0.4065], ["N", 0.8333, 0.6667, 0.4065], ["N", 0.8333, 0.1667, 0.4065], ["Ga", 0.0, 0.5, 0.366], ["Ga", 0.1667, 0.8333, 0.366], ["Ga", 0.0, 0.0, 0.366], ["Ga", 0.1667, 0.3333, 0.366], ["Ga", 0.3333, 0.6667, 0.366], ["Ga", 0.3333, 0.1667, 0.366], ["Ga", 0.5, 0.5, 0.366], ["Ga", 0.6667, 0.8333, 0.366], ["Ga", 0.5, 0.0, 0.366], ["Ga", 0.6667, 0.3333, 0.366], ["Ga", 0.8333, 0.6667, 0.366], ["Ga", 0.8333, 0.1667, 0.366], ["N", 0.1667, 0.6667, 0.3527], ["N", 0.3333, 1.0, 0.3527], ["N", 0.1667, 0.1667, 0.3527], ["N", 0.3333, 0.5, 0.3527], ["N", 0.5, 0.8333, 0.3527], ["N", 0.5, 0.3333, 0.3527], ["N", 0.6667, 0.6667, 0.3527], ["N", 0.8333, 1.0, 0.3527], ["N", 0.6667, 0.1667, 0.3527], ["N", 0.8333, 0.5, 0.3527], ["N", 0.0, 0.8333, 0.3527], ["N", 1.0, 0.3333, 0.3527], ["H", 0.3333, 1.0, 0.3316], ["H", 0.1667, 0.1667, 0.3316], ["H", 0.3333, 0.5, 0.3316], ["H", 0.5, 0.8333, 0.3316], ["H", 0.6667, 0.6667, 0.3316], ["H", 0.6667, 0.1667, 0.3316], ["H", 0.8333, 0.5, 0.3316], ["H", 0.0, 0.8333, 0.3316], ["H", 1.0, 0.3333, 0.3316], ["Ga", 0.0111, 0.5137, 0.9965], ["Ga", 0.1749, 0.8332, 0.0033], ["Ga", 0.0011, 0.9974, 0.0014], ["Ga", 0.1713, 0.3339, 0.0032], ["Ga", 0.3498, 0.6694, 0.9973], ["Ga", 0.3451, 0.1742, 0.9989], ["Ga", 0.5143, 0.5009, 0.0022], ["Ga", 0.6705, 0.8389, 0.0016], ["Ga", 0.5031, 0.0088, 0.0006], ["Ga", 0.6854, 0.3406, 0.9989], ["Ga", 0.8384, 0.6699, 0.0024], ["Ga", 0.8297, 0.1638, 0.9996], ["N", 0.1817, 0.669, 0.0123], ["N", 0.3343, 0.0047, 0.0135], ["N", 0.1724, 0.1672, 0.0122], ["N", 0.3416, 0.4984, 0.0128], ["N", 0.5031, 0.8408, 0.0132], ["N", 0.5137, 0.335, 0.0133], ["N", 0.6713, 0.6721, 0.0145], ["N", 0.8408, 0.0082, 0.0148], ["N", 0.6716, 0.1701, 0.0139], ["N", 0.8466, 0.506, 0.0146], ["N", 0.0091, 0.8345, 0.0142], ["N", 0.0024, 0.3372, 0.0095], ["Ga", 0.1683, 0.6656, 0.0534], ["Ga", 0.3337, 0.0011, 0.0542], ["Ga", 0.1676, 0.1659, 0.0538], ["Ga", 0.3352, 0.5012, 0.054], ["Ga", 0.4998, 0.8343, 0.0535], ["Ga", 0.5025, 0.3332, 0.0537], ["Ga", 0.6674, 0.6677, 0.0545], ["Ga", 0.8339, 0.0015, 0.0545], ["Ga", 0.6673, 0.1675, 0.054], ["Ga", 0.8347, 0.5, 0.0539], ["Ga", 0.0007, 0.833, 0.0546], ["Ga", 0.9986, 0.334, 0.0531], ["N", 0.0, 0.5, 0.067], ["N", 0.1667, 0.8333, 0.067], ["N", 0.0, 0.0, 0.067], ["N", 0.1667, 0.3333, 0.067], ["N", 0.3333, 0.6667, 0.067], ["N", 0.3333, 0.1667, 0.067], ["N", 0.5, 0.5, 0.067], ["N", 0.6667, 0.8333, 0.067], ["N", 0.5, 0.0, 0.067], ["N", 0.6667, 0.3333, 0.067], ["N", 0.8333, 0.6667, 0.067], ["N", 0.8333, 0.1667, 0.067], ["Ga", 0.0, 0.5, 0.1076], ["Ga", 0.1667, 0.8333, 0.1076], ["Ga", 0.0, 0.0, 0.1076], ["Ga", 0.1667, 0.3333, 0.1076], ["Ga", 0.3333, 0.6667, 0.1076], ["Ga", 0.3333, 0.1667, 0.1076], ["Ga", 0.5, 0.5, 0.1076], ["Ga", 0.6667, 0.8333, 0.1076], ["Ga", 0.5, 0.0, 0.1076], ["Ga", 0.6667, 0.3333, 0.1076], ["Ga", 0.8333, 0.6667, 0.1076], ["Ga", 0.8333, 0.1667, 0.1076], ["N", 0.1667, 0.6667, 0.1208], ["N", 0.3333, 1.0, 0.1208], ["N", 0.1667, 0.1667, 0.1208], ["N", 0.3333, 0.5, 0.1208], ["N", 0.5, 0.8333, 0.1208], ["N", 0.5, 0.3333, 0.1208], ["N", 0.6667, 0.6667, 0.1208], ["N", 0.8333, 1.0, 0.1208], ["N", 0.6667, 0.1667, 0.1208], ["N", 0.8333, 0.5, 0.1208], ["N", 0.0, 0.8333, 0.1208], ["N", 1.0, 0.3333, 0.1208], ["Ga", 0.1667, 0.6667, 0.1614], ["Ga", 0.3333, 1.0, 0.1614], ["Ga", 0.1667, 0.1667, 0.1614], ["Ga", 0.3333, 0.5, 0.1614], ["Ga", 0.5, 0.8333, 0.1614], ["Ga", 0.5, 0.3333, 0.1614], ["Ga", 0.6667, 0.6667, 0.1614], ["Ga", 0.8333, 1.0, 0.1614], ["Ga", 0.6667, 0.1667, 0.1614], ["Ga", 0.8333, 0.5, 0.1614], ["Ga", 0.0, 0.8333, 0.1614], ["Ga", 1.0, 0.3333, 0.1614], ["N", 0.0, 0.5, 0.1746], ["N", 0.1667, 0.8333, 0.1746], ["N", 0.0, 0.0, 0.1746], ["N", 0.1667, 0.3333, 0.1746], ["N", 0.3333, 0.6667, 0.1746], ["N", 0.3333, 0.1667, 0.1746], ["N", 0.5, 0.5, 0.1746], ["N", 0.6667, 0.8333, 0.1746], ["N", 0.5, 0.0, 0.1746], ["N", 0.6667, 0.3333, 0.1746], ["N", 0.8333, 0.6667, 0.1746], ["N", 0.8333, 0.1667, 0.1746], ["Ga", 0.0, 0.5, 0.2152], ["Ga", 0.1667, 0.8333, 0.2152], ["Ga", 0.0, 0.0, 0.2152], ["Ga", 0.1667, 0.3333, 0.2152], ["Ga", 0.3333, 0.6667, 0.2152], ["Ga", 0.3333, 0.1667, 0.2152], ["Ga", 0.5, 0.5, 0.2152], ["Ga", 0.6667, 0.8333, 0.2152], ["Ga", 0.5, 0.0, 0.2152], ["Ga", 0.6667, 0.3333, 0.2152], ["Ga", 0.8333, 0.6667, 0.2152], ["Ga", 0.8333, 0.1667, 0.2152], ["N", 0.1667, 0.6667, 0.2284], ["N", 0.3333, 1.0, 0.2284], ["N", 0.1667, 0.1667, 0.2284], ["N", 0.3333, 0.5, 0.2284], ["N", 0.5, 0.8333, 0.2284], ["N", 0.5, 0.3333, 0.2284], ["N", 0.6667, 0.6667, 0.2284], ["N", 0.8333, 1.0, 0.2284], ["N", 0.6667, 0.1667, 0.2284], ["N", 0.8333, 0.5, 0.2284], ["N", 0.0, 0.8333, 0.2284], ["N", 1.0, 0.3333, 0.2284], ["H", 0.3333, 1.0, 0.2496], ["H", 0.1667, 0.1667, 0.2496], ["H", 0.3333, 0.5, 0.2496], ["H", 0.5, 0.8333, 0.2496], ["H", 0.6667, 0.6667, 0.2496], ["H", 0.6667, 0.1667, 0.2496], ["H", 0.8333, 0.5, 0.2496], ["H", 0.0, 0.8333, 0.2496], ["H", 1.0, 0.3333, 0.2496], ["O", 0.1764, 0.9624, 0.8694], ["O", 0.9737, 0.1381, 0.8216], ["N", 0.7898, 0.434, 0.6602], ["O", 0.365, 0.2126, 0.9618], ["O", 0.4585, 0.5613, 0.8048], ["O", 0.5462, 0.4924, 0.9622], ["N", 0.1531, 0.3896, 0.8882], ["N", 0.752, 0.3664, 0.9615], ["N", 0.548, 0.3264, 0.9127], ["N", 0.2551, 0.4909, 0.6662], ["O", 0.1336, 0.1281, 0.6642], ["Si", 0.2111, 0.1638, 0.7534], ["Si", 0.3485, 0.8965, 0.7099], ["N", 0.4338, 0.0777, 0.7889], ["O", 0.1964, 0.0633, 0.7283], ["Si", 0.7052, 0.7939, 0.7704], ["O", 0.2134, 0.7815, 0.8153], ["B", 0.6936, 0.949, 0.7974], ["O", 0.0036, 0.9068, 0.8267], ["Si", 0.2896, 0.486, 0.6337], ["N", 0.2524, 0.6374, 0.9153], ["N", 0.8181, 0.9328, 0.7909], ["O", 0.045, 0.6645, 0.6599], ["Si", 0.0075, 0.079, 0.916], ["Si", 0.8579, 0.5411, 0.95], ["Si", 0.4241, 0.7328, 0.9274], ["Si", 0.4563, 0.3362, 0.9409], ["B", 0.5868, 0.132, 0.6825], ["Si", 0.0566, 0.1714, 0.6413], ["Si", 0.5389, 0.0795, 0.8154], ["O", 0.748, 0.1036, 0.6218], ["N", 0.9626, 0.7863, 0.7438], ["B", 0.8419, 0.9252, 0.9536], ["B", 0.6845, 0.4353, 0.8592], ["O", 0.3497, 0.0223, 0.9143], ["O", 0.767, 0.5134, 0.837], ["Si", 0.9758, 0.6375, 0.8959], ["Si", 0.4261, 0.6876, 0.799], ["N", 0.0036, 0.1284, 0.8822], ["N", 0.591, 0.2131, 0.7478], ["Si", 0.303, 0.1225, 0.7947], ["B", 0.7848, 0.3895, 0.6908], ["O", 0.6026, 0.4726, 0.7103], ["O", 0.971, 0.4771, 0.6189], ["N", 0.356, 0.1615, 0.621], ["O", 0.5618, 0.4227, 0.8045], ["O", 0.3964, 0.7381, 0.8288], ["Si", 0.8677, 0.3489, 0.8848], ["O", 0.1091, 0.2276, 0.931], ["Si", 0.8338, 0.1265, 0.8363], ["N", 0.2693, 0.6185, 0.7821], ["Si", 0.2686, 0.4, 0.7225], ["O", 0.8232, 0.6473, 0.9657], ["Si", 0.8074, 0.997, 0.6329], ["B", 0.6063, 0.0701, 0.6301], ["Si", 0.2351, 0.0508, 0.8979], ["N", 0.4107, 0.4462, 0.6196], ["N", 0.4899, 0.9923, 0.6128], ["B", 0.887, 0.998, 0.8713], ["O", 0.8732, 0.6527, 0.6207], ["N", 0.9869, 0.5308, 0.8138], ["B", 0.7586, 0.2608, 0.9454], ["O", 0.1678, 0.2821, 0.7446], ["Si", 0.2346, 0.3193, 0.908], ["Si", 0.4948, 0.3099, 0.8293], ["Si", 0.3954, 0.0388, 0.6341], ["N", 0.4027, 0.6558, 0.961], ["N", 0.3678, 0.4163, 0.929], ["Si", 0.2764, 0.607, 0.6888], ["Si", 0.9198, 0.5589, 0.6397], ["B", 0.6737, 0.3257, 0.9046], ["N", 0.6928, 0.0651, 0.8128], ["O", 0.097, 0.7569, 0.9151], ["O", 0.8424, 0.5722, 0.9173], ["O", 0.0988, 0.001, 0.9175], ["N", 0.8399, 0.9876, 0.9267], ["B", 0.7436, 0.552, 0.7072], ["B", 0.8788, 0.523, 0.8251], ["Si", 0.131, 0.6375, 0.7957], ["Si", 0.4104, 0.9723, 0.9393], ["N", 0.4983, 0.0514, 0.7045], ["O", 0.8971, 0.8811, 0.8753], ["B", 0.4916, 0.3979, 0.6933], ["Si", 0.1869, 0.8026, 0.6683], ["N", 0.5341, 0.3865, 0.8617], ["Si", 0.1576, 0.6897, 0.937], ["B", 0.0295, 0.2663, 0.8751], ["O", 0.2752, 0.8301, 0.9546], ["B", 0.1308, 0.9715, 0.7078], ["N", 0.9011, 0.0711, 0.6619], ["O", 0.7777, 0.9913, 0.8575], ["O", 0.4249, 0.96, 0.8365], ["N", 0.5527, 0.1072, 0.6535], ["Si", 0.0164, 0.8664, 0.8582], ["Si", 0.4515, 0.3293, 0.6329], ["B", 0.5629, 0.54, 0.7957], ["Si", 0.8687, 0.8144, 0.7205], ["O", 0.139, 0.3168, 0.623], ["Si", 0.2452, 0.665, 0.749], ["O", 0.5878, 0.2298, 0.8304], ["Si", 0.4704, 0.5683, 0.9443], ["N", 0.3102, 0.2295, 0.892], ["N", 0.7002, 0.2448, 0.6972], ["B", 0.6016, 0.1761, 0.7216], ["N", 0.5258, 0.3634, 0.6647], ["N", 0.1311, 0.0724, 0.7843], ["N", 0.7374, 0.3811, 0.8782], ["N", 0.0271, 0.5759, 0.9585], ["N", 0.0163, 0.5065, 0.8926], ["N", 0.1989, 0.9037, 0.6958], ["O", 0.7603, 0.1427, 0.9579], ["O", 0.4921, 0.0686, 0.9653], ["N", 0.7604, 0.2698, 0.9158], ["Si", 0.6918, 0.9803, 0.9405], ["B", 0.9984, 0.039, 0.6779], ["Si", 0.9837, 0.0125, 0.8045], ["O", 0.2891, 0.6073, 0.6155], ["O", 0.9637, 0.9527, 0.9653], ["N", 0.5213, 0.9142, 0.9275], ["O", 0.7907, 0.688, 0.6987], ["N", 0.3469, 0.8249, 0.7391], ["N", 0.8334, 0.4959, 0.7108], ["N", 0.2509, 0.547, 0.7223], ["N", 0.3115, 0.7691, 0.6819], ["N", 0.3741, 0.2273, 0.7659], ["B", 0.1502, 0.5158, 0.8974], ["O", 0.9718, 0.7056, 0.8667], ["B", 0.6552, 0.3928, 0.6512], ["O", 0.7475, 0.8284, 0.7378], ["N", 0.9134, 0.27, 0.8601], ["B", 0.4643, 0.3175, 0.8873], ["N", 0.5759, 0.824, 0.7845], ["O", 0.5327, 0.6788, 0.9182], ["B", 0.0151, 0.7104, 0.7513], ["O", 0.9665, 0.0592, 0.6148], ["N", 0.9897, 0.9528, 0.6995], ["O", 0.2444, 0.9001, 0.64], ["O", 0.62, 0.3766, 0.6207], ["B", 0.3415, 0.826, 0.8273], ["O", 0.3307, 0.1982, 0.8252], ["N", 0.7035, 0.8738, 0.9647], ["O", 0.7027, 0.8473, 0.6205], ["N", 0.0841, 0.6466, 0.7615], ["N", 0.3579, 0.3605, 0.7027], ["B", 0.4772, 0.1769, 0.7646], ["O", 0.6676, 0.6344, 0.7785]]}, "definitions": "The barrier for holes is the channel's valence edge less the insulator's, and that for electrons is the insulator's conduction edge less the channel's. By our own rule, the glass's valence edge passes over one filled level for every 20 anions, which in oxides usually puts it 0.2 to 0.7 eV under the highest, and with nitrogen can put it further. Its conduction edge passes over up to as many empty levels that are spread over fewer than ten atoms.", "notes_on_the_results": {"why_null": "Most of this design's stacks have no gap, so charge can cross their interfaces and pin the line-up. The mean barriers are left null, as are those of each stack with no gap."}, "run_times": ["r²SCAN and HSE06 on the channel's crystal (4 atoms): 11 s on 16 vCPUs (Intel Xeon).", "melt, quench and vibrations of the glass with PET-MAD, 6 runs (134 atoms): 2,565 to 3,136 s each on 4 vCPUs (AMD EPYC).", "r²SCAN relaxation of the glass in the DFT code, 6 runs (134 atoms): 119 to 272 s each on 16 vCPUs (AMD EPYC).", "levels of the glass in the DFT code, once with HSE06 and twice with dielectric-dependent PBE0, 6 runs (134 atoms): 158 to 208 s each on 16 vCPUs (AMD EPYC).", "melt and quench of the insulator on the channel with PET-MAD, 10 runs (314 atoms): 810 to 2,029 s each on 16 vCPUs (AMD EPYC, Intel Xeon).", "r²SCAN relaxation of the stack in the DFT code, 10 runs (404 atoms): 629 to 1,217 s each on 16 vCPUs (Intel Xeon)."]}